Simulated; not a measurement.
{"formula": "LaSnBi3", "space_group": "Pbcm", "property": "orbital make-up of the electronic states", "method": {"name": "r²SCAN+rVV10, with Löwdin's projections of the states", "program": "our DFT code", "known_error": "In our tests on 61 crystals, our DFT code and VASP agreed within 0.05 eV on a centre and 1 point on a share nine times in ten, but another choice of orbitals often changes a share by 10 to 60% of itself, and typically moves a centre by 0.1 eV, or by 0.3 for an early metal's d and 0.7 for a metal's p."}, "notes": ["Our DFT code projects the states on free atoms' orbitals, made orthogonal by Löwdin's method, and our own script averages over energy, so counts and shares are approximate.", "A shell's centre is the mean energy of the middle 80% of its filled states, over all its element's atoms, and its marks are the means around their 10% and 90% points. Its count includes its share of the bonds, so a formally empty shell has one too.", "Energies are from the Fermi level, and states are counted down to −12 eV, or −17 for La 5d, Sn 5s, Sn 5p, Bi 6s and Bi 6p. A shell may have gaps between its marks, so its centre is a mean and needn't be a level. Weight in a distant band can pull a mark far out, and the centre too.", "Densities of states are of both spins, and are converged to about 5%, except beside narrow peaks and in dips. Those at the Fermi level are averaged over about 0.1 eV, so beside a steep edge they take in its tail.", "The rest of the states lies in shells that aren't named, such as most elements' outer s, or in no orbital, as between the atoms. Most metals' empty p shells aren't projected on, so their neighbours' counts and shares take in part of that weight.", "The d shell of La is wide enough to take in part of the neighbours' states, so its weight in the filled states and at the Fermi level can be too high.", "The f shell of La is empty in the free atom, so its count is mixed in from other states, and its weight in the filled states and at the Fermi level depends much on the projection.", "These states are calculated without spin–orbit coupling, which would split Bi 6p and Sn 5p."], "structure": {"cell": {"a": 14.806, "b": 6.42, "c": 6.616}, "sites": [["La", "4d", 0.1756, 0.0029, 0.25], ["Sn", "4c", 0.3871, 0.25, 0], ["Bi", "4c", 0.0005, 0.25, 0], ["Bi", "4d", 0.2306, 0.5049, 0.25], ["Bi", "4d", 0.4056, 0.8063, 0.25]], "relaxed_in": "r²SCAN+rVV10", "starting_structure": "a calculated one from the Alexandria database"}, "values": {"filled_shells": {"La 5d": {"electrons_per_atom": 2.2, "centre_eV": null, "lower_mark_eV": null, "upper_mark_eV": -0.6}, "La 4f": {"electrons_per_atom": 0.2, "centre_eV": -1.42, "lower_mark_eV": -4.7, "upper_mark_eV": -0.2}, "Sn 5s": {"electrons_per_atom": 1.8, "centre_eV": -6.5, "lower_mark_eV": -9.2, "upper_mark_eV": -1.4}, "Sn 5p": {"electrons_per_atom": 2.2, "centre_eV": null, "lower_mark_eV": null, "upper_mark_eV": -0.9}, "Bi 6s": {"electrons_per_atom": 1.8, "centre_eV": -10.88, "lower_mark_eV": -12.2, "upper_mark_eV": -6.9}, "Bi 6p": {"electrons_per_atom": 3.2, "centre_eV": -2.51, "lower_mark_eV": -5.6, "upper_mark_eV": -0.7}}, "states_at_the_fermi_level_per_eV_per_atom": 0.38, "mean_states_per_eV_per_atom_in_ranges_from_the_fermi_level": {"−1.5 to 0 eV": 0.54, "−0.3 to 0 eV": 0.4, "0 to 0.3 eV": 0.43, "0 to 1.5 eV": 0.64}, "shares_at_the_fermi_level_percent": {"Bi 6p": 57, "La 5d": 15, "Sn 5p": 13, "La 4f": 5, "Bi 6s": 4, "Sn 5s": 2, "the rest": 4}, "states_at_the_fermi_level_per_eV_per_atom_of_its_element": {"La 5d": 0.29, "La 4f": 0.086, "Sn 5s": 0.046, "Sn 5p": 0.24, "Bi 6s": 0.024, "Bi 6p": 0.36}}, "ground_state": {"method": "r²SCAN+rVV10", "program": "our DFT code", "energy_above_hull_meV_per_atom": 78, "magnetic_order": "none"}, "notes_on_the_results": {"notes": ["Part of La 5d lies far down, among the s bands, which pull its lower mark down to −8.8 eV, and can pull its centre too, which comes out at −2.46 eV, so neither is given as a value.", "Part of Sn 5p lies far down, among the s bands, which pull its lower mark down to −9.3 eV, and can pull its centre too, which comes out at −3.26 eV, so neither is given as a value.", "Within 1.5 eV of the Fermi level the density of states, per eV and atom and averaged over about 0.1 eV, is highest (0.94) at +1.30 eV. Within 1.5 eV of the Fermi level it is lowest (0.37) at −0.05 eV."]}, "run_times": {"this_property": ["Our DFT code, r²SCAN+rVV10 single point with density of states (20 atoms, 108 k-points, 500-point k-mesh for the density of states): 2.4 min on 16 vCPUs (Intel Xeon)."]}}